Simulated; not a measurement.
{"what": "Decomposition of RhCl3 in the gas", "formula": "RhCl3", "about": "The first step by which one uncharged molecule falls into two, in the gas, which competes with atomic layer deposition. Routes of several steps, chains of radicals, reactions between molecules and those on surfaces weren't searched, and any of them can be far faster. The molecule is a precursor, a co-reactant or a possible by-product of a cycle that deposits a conductor, and may never have been made. Formulas show which atoms are joined, and no multiple bonds.", "method": {"program": "The DFT code, in Gaussian basis sets, with all electrons and scalar relativity (X2C), but for the values that are marked as in plane waves.", "search": "The learned potential OrbMol-v2 searched each species' shapes, conformers and spins. It also ranked the breaking of every bond outside a ring, and the usual eliminations, in which an atom or group moves through a ring of up to six to another that then leaves. It sought the saddles of up to six with low products. DFT followed the loss of each ligand from a metal, and what the potential found likeliest of the rest. Retro-ene steps, those that break two bonds of a ring, and most within one alkyl group weren't searched.", "structures": "The lowest few forms of each low spin, and the saddles, were relaxed in PBE0-D3(BJ), which also gave the harmonic vibrations. That used x2c-TZVPPall on C and H, and the energies' basis on other atoms.", "energies": "Single points on those structures, each with a search for lower electronic states, in x2c-TZVPPall (quadruple zeta from K on) with added diffuse functions, and with no counterpoise correction. Open shells are unrestricted, and so is a singlet where that lowers it. Each species has the spin that is lowest in ωB97M-V, which is the main method, and a saddle has the molecule's. ωB97M(2) is a double hybrid, which can fail badly for a partly filled d shell.", "CCSD(T)": "On restricted Hartree–Fock orbitals, in x2c-TZVPPall, plus MP2's change on going to x2c-QZVPPall with added diffuse functions. Hf to Hg instead have cc-pwCVTZ-PP and cc-pwCVQZ-PP, with core potentials. The valence is correlated, with any shells just under it. It isn't extrapolated to a complete basis.", "plane_waves": "Four functionals that are used on metals' surfaces are shown for comparison, and enter no rate. They are PAW single points on the same structures and spins, with 10 Å or more between periodic images, and cutoffs centred on 510 or 570 eV. RPBE has no dispersion, and optB88-vdW is close kin to rev-vdW-DF2, so their agreement shows little.", "thermal_terms": "An ideal gas of rigid rotors with unscaled harmonic vibrations, in one conformer. The entropy of modes under about 100 cm⁻¹ is damped by Grimme's formula. All the methods share these terms, and the spin–orbit shift.", "charges_and_bond_orders": "Intrinsic charges come from the DFT code's own form of intrinsic atomic orbitals, and bond orders are Wiberg–Mayer indices in similar orbitals.", "rates": "A channel with a saddle has transition-state theory's rate, with no tunnelling. One without is a rough ceiling, as no path was calculated: the equilibrium constant, times the rate at which its products would rejoin at every collision of hard spheres 5 Å across. That ceiling and kT/h cap every channel. A barrier to rejoining, a change of spin or the need to line up can make the real rate lower by powers of ten. Each is then slowed to 100 Pa of N2 by Lindemann and Hinshelwood's formula, with strong collisions and harmonic states. They're forward rates alone, and an error of 10 kJ/mol changes one 8-fold at 300 °C. The shared entropies' error can be tenfold too, and isn't in the spread."}, "check_against_measurements": "On 30 measured transition metals' bond enthalpies (nearly all to F, Cl or methyl, and none of them to Zr or Hf), ωB97M-V is off by a mean of 18 kJ/mol (4.8%), and passes the marks that were set beforehand. On 19 measured enthalpies of splitting dimers (halides of Li, Na, K, Al, Ga, In, Sn and Fe, and Al2Me6), ωB97M-V is off by a mean of 5 kJ/mol (3.1%), and passes the marks that were set beforehand. Its cases on iron's chlorides hadn't all given a value. Those had too few cases like this molecule's fastest channel to check it. Against 5 measured rates of silanes' and aluminium alkyls' eliminations at high pressure, the rates were off by a mean factor of 18.1 in ωB97M-V, 19.8 in PBE0-D3(BJ) and 86.0 in r²SCAN-D4. As free-energy barriers, in ωB97M-V, 8 differences between them of over 0.2 eV (0.68 on average) were 29% off, and 100% had the right sign. So ωB97M-V missed our pass mark (tenfold, with differences under 50% off and 85% right in sign). No transition metal's rate was checked, nor the slowing at low pressure.", "searched": {"starts_of_the_molecule": 66, "channels_ranked_by_the_learned_potential": 2, "saddles_sought": 0, "saddles_that_it_found": 0}, "doubts": ["These are the rates of the route through single RhCl3 alone, and neither the vapour's rate nor a ceiling on it: at 300 °C it's mostly oligomers, which may decompose far faster by themselves.", "Some of these results are doubtful; see the notes after them."], "channels": [{"reaction": "RhCl3 → RhCl2 + Cl", "how": "a ligand leaves the metal", "products_less_the_molecule": {"enthalpy_at_298_K_kJ_per_mol": {"ωB97M-V": 190.3, "PBE0-D3(BJ)": 199.5, "r²SCAN-D4": 231.7, "ωB97M(2)": 212.4, "CCSD(T)": 201.4}, "agreement": "They agree on its sign, and span 41 kJ/mol, or 22% of ωB97M-V's.", "the_same_in_plane_waves": {"rev-vdW-DF2": 255.8, "r²SCAN+rVV10": 235.6, "optB88-vdW": 249.1, "RPBE": 217.4}, "spin–orbit_shift_within_those_kJ_per_mol (self-consistent two-component PBE0's)": -3.3, "PBE0-D3(BJ)_entropy_at_298_K_and_1_bar_J_per_mol_K": 121}, "spin": "Reaching the products' lowest spins needs a change of spin, whose crossing wasn't calculated.", "ceiling_on_the_forward_rate_at_300_°C": {"log10_per_s_in_100_Pa_of_N2": {"ωB97M-V": -5.0, "PBE0-D3(BJ)": -5.7, "r²SCAN-D4": -8.3, "ωB97M(2)": -6.8, "CCSD(T)": -5.9}, "in_ωB97M-V": {"at_high_pressure": {"log10_per_s": -1.1, "Arrhenius_energy_kJ_per_mol": 189, "log10_of_the_prefactor_per_s": 16.1}, "log10_of_the_share_of_10_Pa_of_this_reactant_that_this_step_alone_would_split_at_equilibrium": -3.5}}}], "oligomers": {"Rh2Cl6 → 2 RhCl3": {"enthalpy_at_298_K_kJ_per_mol": {"ωB97M-V": 191.8, "PBE0-D3(BJ)": 178.8, "r²SCAN-D4": 176.7, "ωB97M(2)": 210.8, "CCSD(T)": 196.4}, "agreement": "They agree on its sign, and span 34 kJ/mol, or 18% of ωB97M-V's.", "the_same_in_plane_waves": {"rev-vdW-DF2": 154.2, "r²SCAN+rVV10": 182.7, "optB88-vdW": 154.2, "RPBE": 84.8}, "spin–orbit_shift_within_those_kJ_per_mol (self-consistent two-component PBE0's)": -1.3, "PBE0-D3(BJ)_entropy_at_298_K_and_1_bar_J_per_mol_K": 195}, "log10_of_the_share_of_formula_units_that_are_single_in_10_Pa": {"100 °C": {"ωB97M-V": -6.7, "PBE0-D3(BJ)": -5.7, "r²SCAN-D4": -5.6, "ωB97M(2)": -8.0, "CCSD(T)": -7.0}, "200 °C": {"ωB97M-V": -3.8, "PBE0-D3(BJ)": -3.1, "r²SCAN-D4": -3.0, "ωB97M(2)": -4.9, "CCSD(T)": -4.1}, "300 °C": {"ωB97M-V": -2.0, "PBE0-D3(BJ)": -1.4, "r²SCAN-D4": -1.3, "ωB97M(2)": -2.9, "CCSD(T)": -2.2}, "400 °C": {"ωB97M-V": -0.8, "PBE0-D3(BJ)": -0.3, "r²SCAN-D4": -0.3, "ωB97M(2)": -1.5, "CCSD(T)": -0.9}}}, "these_channels_together": {"conditions": "10 Pa of the vapour in 100 Pa of N2. In ωB97M-V at 300 °C the fastest is RhCl3 → RhCl2 + Cl, which has only a ceiling. The vapour is then mostly oligomers, whose own channels weren't calculated, so this is only the route through the few single molecules, and not the vapour's rate.", "fastest_of_them_at_300_°C": "the same in every method", "log10_of_the_ceiling_on_the_forward_rate_by_way_of_single_molecules_per_s": {"100 °C": {"ωB97M-V": -20.2, "PBE0-D3(BJ)": -20.4, "r²SCAN-D4": -24.5, "ωB97M(2)": -24.4, "CCSD(T)": -21.9}, "200 °C": {"ωB97M-V": -12.1, "PBE0-D3(BJ)": -12.3, "r²SCAN-D4": -15.5, "ωB97M(2)": -15.4, "CCSD(T)": -13.5}, "300 °C": {"ωB97M-V": -7.0, "PBE0-D3(BJ)": -7.2, "r²SCAN-D4": -9.7, "ωB97M(2)": -9.7, "CCSD(T)": -8.1}, "400 °C": {"ωB97M-V": -3.5, "PBE0-D3(BJ)": -3.6, "r²SCAN-D4": -5.8, "ωB97M(2)": -5.7, "CCSD(T)": -4.4}}, "spread_across_methods_in_powers_of_ten": {"100 °C": 4.3, "200 °C": 3.3, "300 °C": 2.7, "400 °C": 2.3}, "°C_at_which_the_ceiling_on_the_forward_rate_by_way_of_single_molecules_reaches_0.01_per_s": {"ωB97M-V": 460, "PBE0-D3(BJ)": 475, "r²SCAN-D4": 595, "ωB97M(2)": 545, "CCSD(T)": 495}, "°C_at_which_RhCl3 → RhCl2 + Cl_alone_would_split_1%_of_10_Pa_of_its_reactant_at_equilibrium": {"ωB97M-V": 415, "PBE0-D3(BJ)": 450, "r²SCAN-D4": 565, "ωB97M(2)": 495, "CCSD(T)": 455}}, "species": [{"species": "RhCl3", "spin_in_ωB97M-V": "singlet", "spins_relaxed_in_DFT": ["singlet", "triplet", "quintet"], "other_low_spins'_electronic_energies_over_it_kJ_per_mol": {"triplet": {"ωB97M-V": 3.1, "PBE0-D3(BJ)": -13.1, "r²SCAN-D4": -21.0, "ωB97M(2)": 4.9}, "quintet": {"ωB97M-V": 36.1, "PBE0-D3(BJ)": 15.6, "r²SCAN-D4": -0.6, "ωB97M(2)": 41.7}}, "in_PBE0-D3(BJ)": {"ligands": [{"ligand": "Cl", "count": 3, "distances_Å": {"Rh–Cl": [2.152]}, "summed_bond_order": 0.91, "intrinsic_charge_e": -0.25}], "centre's_charge_e": {"intrinsic": 0.76, "Bader": 0.91}, "dipole_moment_D": 1.58, "highest_filled_level_eV": -8.13, "orbital_gap_eV": 3.37, "zero_point_energy_kJ_per_mol": 9.2, "entropy_at_298_K_J_per_mol_K": 338, "atoms_Å": "Rh 0.000 0.000 0.000; Cl 1.327 0.461 -1.630; Cl -0.123 -2.138 0.215; Cl -1.958 0.767 -0.457"}}, {"species": "Rh2Cl6", "spin_in_ωB97M-V": "singlet", "spins_relaxed_in_DFT": ["singlet", "quintet", "nonet"], "other_low_spins'_electronic_energies_over_it_kJ_per_mol": {"quintet": {"ωB97M-V": 54.3, "PBE0-D3(BJ)": 14.0, "r²SCAN-D4": -13.4, "ωB97M(2)": 60.1}}, "in_PBE0-D3(BJ)": {"ligands": [{"ligand": "Cl, bridging", "count": 2, "distances_Å": {"Rh–Cl": [2.22, 2.466]}, "summed_bond_order": 1.04, "intrinsic_charge_e": -0.16}, {"ligand": "Cl", "count": 1, "distances_Å": {"Rh–Cl": [2.203]}, "summed_bond_order": 0.75, "intrinsic_charge_e": -0.37}, {"ligand": "Cl", "count": 2, "distances_Å": {"Rh–Cl": [2.219]}, "summed_bond_order": 0.75, "intrinsic_charge_e": -0.35}, {"ligand": "Cl, bridging", "count": 1, "distances_Å": {"Rh–Cl": [2.244, 2.39]}, "summed_bond_order": 1.04, "intrinsic_charge_e": -0.18}], "distances_from_the_first_centre_to_the_others_Å": [3.013], "first_centre's_charge_e": {"intrinsic": 0.8, "Bader": 0.97}, "atoms_Å": "Rh 0.000 0.000 0.000; Cl 1.874 0.310 1.149; Cl -1.487 0.345 1.588; Cl 2.981 -3.302 -1.606; Rh 2.580 -1.516 -0.352; Cl 0.274 -2.194 0.198; Cl 4.635 -0.724 -0.620; Cl 1.492 -0.250 -1.851"}}, {"species": "RhCl2", "spin_in_ωB97M-V": "quartet", "spins_relaxed_in_DFT": ["doublet", "quartet"], "other_low_spins'_electronic_energies_over_it_kJ_per_mol": {"broken-symmetry doublet": {"ωB97M-V": 43.3, "PBE0-D3(BJ)": 33.1, "r²SCAN-D4": 23.0, "ωB97M(2)": 42.2}}, "in_PBE0-D3(BJ)": {"ligands": [{"ligand": "Cl", "count": 2, "distances_Å": {"Rh–Cl": [2.196]}, "summed_bond_order": 0.85, "intrinsic_charge_e": -0.41}], "centre's_charge_e": {"intrinsic": 0.83, "Bader": 0.91}, "atoms_Å": "Rh 0.000 0.000 0.000; Cl 0.286 1.958 0.952; Cl -0.286 -1.958 -0.952"}}, {"species": "Cl", "spin_in_ωB97M-V": "doublet"}], "relaxed_again_in_plane_waves": {"method": "From the same search, relaxed in rev-vdW-DF2 with the spin held, and with vibrations by finite differences. Its entropy is harmonic, at 1 bar, with softer modes raised to 50 cm⁻¹.", "species": [{"species": "RhCl3", "in_rev-vdW-DF2": {"spin": "triplet", "entropy_at_298_K_J_per_mol_K": 354, "wavenumbers_cm⁻¹_(imaginary_as_negative)": "94 102 114 363 393 416"}, "other_low_spins'_electronic_energies_over_it_kJ_per_mol": {"singlet": {"rev-vdW-DF2": 5.8, "r²SCAN+rVV10": 21.5, "optB88-vdW": 7.2, "RPBE": 9.7}, "quintet": {"rev-vdW-DF2": 40.2, "r²SCAN+rVV10": 21.8, "optB88-vdW": 38.6, "RPBE": 32.4}}, "the_singlet_was_relaxed_as_a_closed_shell_and_its_energy_has_opposed_spins_in": ["r²SCAN+rVV10"]}, {"species": "Rh2Cl6", "in_rev-vdW-DF2": {"spin": "quintet", "entropy_at_298_K_J_per_mol_K": 524, "wavenumbers_cm⁻¹_(imaginary_as_negative)": "36 39 50 93 123 137 140 148 156 172 218 262 286 330 370 378 381 388"}, "other_low_spins'_electronic_energies_over_it_kJ_per_mol": {"singlet": {"rev-vdW-DF2": 12.5, "r²SCAN+rVV10": 37.6, "optB88-vdW": 17.8, "RPBE": 31.9}}}]}, "notes_on_the_results": {"doubts": ["The splitting of Rh2Cl6 isn't counted as decomposition. In ωB97M-V, under 0.1% of the formula units in 10 Pa are single RhCl3 at 100 °C, and 17.1% at 400 °C. The total lacks their reactions with each other, and the oligomers' own channels.", "The fastest channel, RhCl3 → RhCl2 + Cl, needs a change of spin, so its real rate may be lower by many powers of ten.", "The methods disagree on the spin of RhCl3: the triplet is lower in PBE0-D3(BJ) and r²SCAN-D4. Every value is for the singlet.", "The methods disagree on the spin of Rh2Cl6: the quintet is lower in r²SCAN-D4. Every value is for the singlet.", "The DFT code warned of RhCl2 in CCSD(T) (reference not lowest), so that method's value is less sure."]}, "run_times": ["search over shapes, conformers and spins, with the learned potential OrbMol-v2, 3 runs (3 to 8 atoms): 10 to 70 s each on 4 vCPUs (AMD EPYC, Intel Xeon).", "rev-vdW-DF2 relaxations and vibrations in plane waves, in the DFT code, 2 runs (4 to 8 atoms): 3,050 to 14,139 s each on 8 vCPUs (AMD EPYC).", "single points in four functionals in plane waves, in the DFT code, 9 runs (1 to 8 atoms): 67 to 725 s each on 8 vCPUs (AMD EPYC).", "PBE0-D3(BJ) relaxations and vibrations, in the DFT code, 3 runs (1 to 4 atoms): 5 to 2,770 s each on 4 vCPUs (AMD EPYC).", "single points in four functionals, with PBE0's charges and bond orders, in the DFT code, 6 runs (1 to 4 atoms): 4 to 176 s each on 4 vCPUs (AMD EPYC).", "survey of the ways to fall apart, with the learned potential OrbMol-v2 (4 atoms): 24 s on 4 vCPUs (AMD EPYC).", "PBE0 single points without and with spin–orbit coupling, in the DFT code, 4 runs (2 to 8 atoms): 3 to 131 s each on 4 vCPUs (AMD EPYC).", "CCSD(T) in a triple-zeta basis, and MP2 in a quadruple-zeta one, in the DFT code, 3 runs (3 to 4 atoms): 35 to 110 s each on 8 vCPUs (AMD EPYC).", "PBE0-D3(BJ) relaxations and vibrations, in the DFT code (8 atoms): 2,916 s on 16 vCPUs (AMD EPYC).", "single points in four functionals, with PBE0's charges and bond orders, in the DFT code, 2 runs (8 atoms): 376 to 735 s each on 8 vCPUs (AMD EPYC).", "CCSD(T) in a triple-zeta basis, and MP2 in a quadruple-zeta one, in the DFT code (8 atoms): 484 s on 16 vCPUs (AMD EPYC).", "CCSD(T) in a triple-zeta basis, and MP2 in a quadruple-zeta one, in the DFT code (1 atoms): 3 s on 4 vCPUs (AMD EPYC)."]}